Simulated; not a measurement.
{"formula": "Rb8Ga5H15", "space_group": "Fd-3", "property": "elastic stiffness", "method": {"name": "r²SCAN, from the stresses under strains of about 1% with the atoms relaxed, at 0 K", "program": "dft", "known_error": "In our tests of r²SCAN on semiconductors and insulators without moments, the bulk modulus was typically 6% from the measured one (167 crystals), and the shear modulus 4%, mostly too high (57)."}, "notes": ["The constants are the independent ones, in Voigt's notation.", "The first three moduli are a polycrystal's, as Hill's means of Reuss's and Voigt's bounds, and they give the sound speeds and the Debye temperature. The hydrostatic bulk modulus is a single crystal's, in the limit of zero pressure. The minimum conductivity is Cahill's estimate of what vibrations alone would carry in the same solid fully disordered, at high temperature, and isn't the crystal's.", "An elastically stable crystal can still have unstable vibrations.", "The remaining notes are on the crystal's structure and ground state.", "The gap in r²SCAN is typically 20 to 30% too narrow, by our tests."], "structure": {"origin_choice": 2, "cell": {"a": 16.66}, "sites": [["Rb", "16c", 0, 0, 0], ["Rb", "48f", 0.4514, 0.125, 0.125], ["Ga", "8a", 0.125, 0.125, 0.125], ["Ga", "32e", 0.2101, 0.2101, 0.2101], ["H", "8b", 0.625, 0.625, 0.625], ["H", "16d", 0.5, 0.5, 0.5], ["H", "96g", 0.0286, 0.0688, 0.3031]], "relaxed_in": "r²SCAN", "starting_structure": "a measured one, of the deuterated compound, from the Crystallography Open Database"}, "values": {"bulk_modulus_GPa": 12.9, "shear_modulus_GPa": 9.1, "young_modulus_GPa": 22.1, "poisson_ratio": 0.21, "elastically_stable": true, "elastic_constants_GPa": {"C11": 23.4, "C12": 7.7, "C44": 10.1}, "density_g_per_cm3": 3.01, "hydrostatic_bulk_modulus_GPa": 12.9, "bulk_modulus_bounds_GPa": [12.9, 12.9], "shear_modulus_bounds_GPa": [9.0, 9.2], "universal_anisotropy_index": 0.11, "bulk_over_shear_modulus": 1.42, "young_moduli_along_x_y_z_GPa": [19.6, 19.6, 19.6], "linear_compressibilities_along_x_y_z_per_TPa": [25.8, 25.8, 25.8], "longitudinal_sound_speed_km_per_s": 2.89, "transverse_sound_speed_km_per_s": 1.74, "mean_sound_speed_km_per_s": 1.92, "debye_temperature_K": 209, "minimum_lattice_thermal_conductivity_W_per_m_K": 0.47}, "ground_state": {"method": "r²SCAN", "program": "dft", "energy_above_hull_meV_per_atom": 9, "magnetic_order": "none"}, "run_times": {"this_property": ["r²SCAN relaxation in a fixed cell for the elastic constants, 3 runs (56 atoms, 16 k-points): from 9 s (1 step) to 59 s (6 steps) on 16 vCPUs (AMD EPYC), summing to 2.1 min."]}}